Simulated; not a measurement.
{"formula": "NaGaHfCl6", "space_group": "P-31c", "property": "spin–orbit splittings at the band edges", "method": {"name": "r²SCAN with spin–orbit coupling", "program": "dft", "known_error": "In our tests on 11 semiconductors with no atom heavier than tellurium, r²SCAN's split-off energies were typically 5% under the measured ones (in Carrier and Wei, arXiv:cond-mat/0403409), while its gaps are usually too narrow, and its spin splittings have had only one test against measurement (Sakano et al., arXiv:1205.3005)."}, "notes": ["The bands, and so the gap, were made self-consistent with spin–orbit coupling, with no atom moved.", "The crystal has an inversion, which with time reversal keeps every level twofold, so no band's spins are split.", "The remaining notes are on the crystal's structure and ground state.", "The gap of a halide in r²SCAN+rVV10 is typically 25 to 35% too narrow, by our tests."], "structure": {"cell": {"a": 6.826, "c": 12.107}, "sites": [["Na", "2c", "1/3", "2/3", 0.25], ["Ga", "2b", 0, 0, 0], ["Hf", "2d", "2/3", "1/3", 0.25], ["Cl", "12i", 0.0328, 0.3806, 0.6325]], "relaxed_in": "r²SCAN+rVV10", "starting_structure": "a calculated one from the Alexandria database"}, "values": {"r²SCAN_gap_without_the_coupling_eV": 2.94, "r²SCAN_gap_with_the_coupling_eV": 2.91, "valence_top_at": "Γ", "conduction_bottom_at": "M", "valence_spin_splitting_meV": 0, "valence_spin_splitting_coefficient_α_eV_Å": 0, "conduction_spin_splitting_meV": 0, "conduction_spin_splitting_coefficient_α_eV_Å": 0}, "ground_state": {"method": "r²SCAN+rVV10", "program": "dft", "energy_above_hull_meV_per_atom": 43, "magnetic_order": "none"}, "notes_on_the_results": {"notes": ["Without the coupling, neither edge is a threefold level that lies clear of the other bands, so no split-off energy is given."]}, "run_times": {"this_property": ["r²SCAN single point, 2 runs (18 atoms): 14 s (32 k-points) and 22 s (75 k-points) on 4 vCPUs (Intel Xeon).", "r²SCAN single point with band energies (18 atoms, 32 k-points, bands at 25 k-points): 5 s on 16 vCPUs (AMD EPYC).", "r²SCAN single point with band energies (18 atoms, 32 k-points, bands at 9 k-points): 23 s on 4 vCPUs (Intel Xeon).", "r²SCAN+SOC single point with band energies (18 atoms, 32 k-points, with a search for the band edges over many further k-points): 35 s on 16 vCPUs (Intel Xeon).", "Together these used 15 vCPU-minutes."]}}